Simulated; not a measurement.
{"material": "amorphous SiO₂/largely crystalline HfO₂ with an oxide layer of 75% Ho and 25% U", "family": "dipole layers between amorphous silica and largely crystalline hafnia", "design": {"dopant": "U", "codopant": "Ho", "share": 75}, "added_cations_1e14_per_cm2": {"Ho": 5.44, "U": 1.81}, "method": "Learned potentials made this structure. NEP89 quenched the two films, and PET-MAD relaxed them, and then, with every mass set to 25 u, melted the middle of the stack at 5000 K, held it at 3200 K for 4.5 ps, cooled it to 1400 K in 9 ps and then to 100 K, and relaxed it. r²SCAN in our DFT code at 500 eV (PAW, Γ point, dipole correction) then relaxed it for up to 12 steps, towards 0.12 eV/Å. Atoms tagged 0 stayed where the potentials put them, and those tagged 2 moved as one body. The undoped stacks' and crystalline oxides' values were calculated beforehand in our DFT code, with the same PAW files. A threshold shift is the vacuum step of a blank, which is the same stack with a layer of HfO₂, less this stack's. The learned potential is poor for open 4f shells, so it melted Y in place of Ho, and only the DFT relaxation tells the two apart. There Ho is trivalent, with its 4f electrons held in the core, so their levels are left out of the gap.", "check_against_measurements": "This method missed its check: for six elements, differences between mean shifts were 0.32 V off, where 0.25 was allowed and predicting no change gives 0.44. That supports a large change's direction, and not its size. The other quantities are unchecked. No measured shift was compared for Ho. No measured shift was compared for U.", "limits": "There is no silicon channel, gate metal or fixed charge, and the layer was put at the interface by hand. The potentials have no explicit long-range electrostatics. PET-MAD's energies favour large dipoles more than r²SCAN's do, so it probably exaggerates differences between layers. The slab's free faces can set its gap. The melt's height is fixed by an assumed volume for each oxide, which the added thickness mostly repeats.", "note": "This is one small glass. Its step scatters from glass to glass by 0.6 to 1.2 V, depending on the layer, so only the mean of many is a prediction. A state's shares are as our DFT code divides it among the atoms, and another division would give other shares.", "caution": "Some of these results are doubtful; see the notes after them.", "zero_of_the_shifts": "The blank only adds HfO₂ to HfO₂, which should shift nothing, yet its vacuum step lies 0.26 ± 0.05 V from that of the stack with no layer, for an unknown cause. So the zero of these shifts is unsure by about that much, and those from the blank were mostly more negative than the measured ones. This layer's mean shift is negative from the blank and positive from the stack with no layer, so the calculation doesn't show which way it moves a threshold.", "threshold_shift_of_all_cells_V": {"mean": -0.225, "standard_error": 0.073, "cells": 126, "mean_from_the_stack_with_no_layer": 0.042}, "r2SCAN": {"vacuum_step_hafnia_less_silica_eV": -1.336, "slab_gap_eV": 1.697, "highest_filled_state_shares": {"O": 0.95, "Si": 0.01, "Hf": 0.01, "Ho": 0.02, "U": 0.0}, "lowest_empty_state_shares": {"O": 0.12, "Si": 0.0, "Hf": 0.0, "Ho": 0.0, "U": 0.88}, "threshold_shift_V": -0.183, "largest_force_left_eV_per_angstrom": 0.086, "dopants": {"Ho": {"effective_coordination_number": 4.73, "oxygen_bond_angstrom": 2.217, "share_of_its_oxygens_on_Si": 0.38, "share_of_its_oxygens_on_Hf": 0.46}, "U": {"effective_coordination_number": 5.58, "oxygen_bond_angstrom": 2.096, "share_of_its_oxygens_on_Si": 0.25, "share_of_its_oxygens_on_Hf": 0.58}}, "Si_O_Si_bridges": 44, "oxygens_on_one_Si": 8, "O_O_bonds": 0}, "structure_from_the_learned_potentials": {"cell_angstrom": [10.5, 10.5, 30.0], "elements": "O Si O Si O O O Si O O Si Si O O Si Si O Si O Si O O O O O O Si O O Si Si O Si O O O O O O O O O Si O Si Si Si Si O O O O O O O O Si Si O O O O Si Si O O Si O O O O Si O O Hf O Hf O O O O O O O Hf Hf O Hf O O O O O O O O O O O Hf O Hf O O O Hf Hf O Hf O Hf O O O O Hf O O O O O Hf Hf Hf O Hf O Hf O O O O O Hf Hf O Hf Hf Hf O Hf O Hf O O Ho O Ho Ho O O Ho O O O Ho O O O O O O O U Ho O U", "tags": "10011010111001110001011000111001110010000001100101111000100010110011111012112111111111122212211122222221211122212221212122211111222121122221112211111111111111111111111", "positions_angstrom": [[6.122, 1.458, 12.503], [8.084, 5.656, 6.758], [2.458, 1.23, 7.955], [2.076, 0.528, 12.187], [3.989, 6.034, 10.07], [4.621, 7.228, 5.663], [2.464, 3.039, 10.004], [8.967, 0.831, 7.343], [3.671, 7.294, 12.377], [5.152, 8.405, 10.561], [3.077, 3.352, 11.461], [7.81, 8.662, 6.96], [7.625, 8.585, 8.593], [8.868, 5.449, 12.877], [2.998, 6.267, 11.352], [6.376, 9.06, 9.684], [8.011, 5.58, 8.387], [2.859, 3.557, 5.925], [8.404, 7.239, 6.431], [6.824, 5.004, 15.644], [5.014, 1.647, 7.401], [9.704, 1.319, 15.466], [9.749, 3.018, 12.692], [6.356, 9.006, 6.328], [0.539, 3.223, 8.123], [4.599, 8.04, 8.127], [6.076, 2.62, 11.429], [9.333, 4.59, 10.491], [8.375, 7.062, 10.592], [5.016, 5.669, 6.077], [3.93, 6.607, 8.553], [7.326, 9.535, 10.894], [1.216, 7.388, 9.347], [2.578, 4.819, 11.985], [9.648, 1.973, 6.394], [4.716, 5.544, 7.655], [1.12, 0.572, 10.838], [10.43, 6.488, 9.111], [6.643, 5.344, 5.993], [5.637, 10.237, 8.916], [2.336, 6.854, 8.311], [2.965, 3.714, 7.537], [6.07, 1.26, 8.548], [7.279, 3.669, 11.711], [4.42, 8.716, 12.004], [10.417, 3.417, 6.604], [4.815, 8.59, 6.597], [8.528, 6.744, 13.706], [9.85, 0.458, 8.637], [9.801, 9.365, 11.022], [9.776, 7.285, 14.623], [2.498, 2.15, 12.422], [1.671, 7.044, 10.858], [3.967, 4.629, 5.33], [7.546, 1.38, 7.901], [0.984, 8.976, 9.202], [8.479, 8.509, 11.323], [3.644, 0.997, 6.812], [3.87, 9.921, 6.382], [9.304, 4.615, 6.374], [4.664, 3.427, 11.539], [1.226, 3.705, 5.622], [9.016, 5.915, 9.63], [8.82, 4.092, 11.96], [8.76, 9.914, 6.555], [3.258, 1.998, 5.566], [0.143, 10.174, 9.875], [5.444, 8.97, 13.162], [6.085, 2.158, 9.865], [7.234, 6.404, 14.68], [1.427, 0.309, 13.677], [2.073, 2.758, 8.489], [9.014, 7.772, 17.043], [3.241, 9.098, 22.848], [8.67, 8.998, 19.023], [2.817, 9.904, 19.986], [1.488, 7.984, 23.133], [2.306, 4.988, 16.559], [3.081, 7.518, 18.973], [3.347, 9.608, 17.567], [3.579, 7.836, 15.234], [8.529, 7.816, 21.004], [6.625, 2.612, 18.98], [4.999, 2.466, 21.044], [3.301, 1.226, 20.505], [3.136, 6.28, 20.575], [5.264, 0.171, 19.895], [10.239, 0.071, 24.236], [8.488, 4.169, 24.662], [4.987, 4.168, 24.67], [1.435, 7.396, 16.943], [8.49, 1.363, 24.611], [1.491, 9.423, 24.66], [4.918, 7.77, 20.88], [4.77, 0.181, 15.309], [8.596, 5.398, 20.429], [10.238, 9.099, 22.847], [8.488, 9.421, 24.662], [4.988, 6.611, 24.612], [3.24, 5.318, 24.238], [10.236, 1.321, 22.651], [3.241, 0.068, 24.239], [1.486, 6.612, 24.605], [8.478, 2.554, 21.024], [1.485, 1.364, 24.608], [10.115, 1.365, 20.544], [10.366, 6.404, 20.529], [6.453, 5.287, 18.998], [6.739, 0.069, 24.238], [3.241, 3.849, 22.847], [8.487, 2.733, 23.136], [6.8, 8.26, 19.146], [6.735, 3.85, 22.849], [3.24, 1.322, 22.656], [4.989, 9.42, 24.665], [1.792, 3.911, 18.262], [6.733, 6.572, 22.656], [3.285, 2.622, 19.024], [6.736, 9.1, 22.846], [1.483, 2.088, 20.994], [10.238, 6.571, 22.652], [8.487, 7.984, 23.136], [6.737, 5.318, 24.24], [1.611, 9.001, 18.483], [4.866, 5.183, 20.964], [10.403, 1.151, 17.361], [8.388, 0.077, 20.309], [4.683, 8.905, 19.082], [1.492, 4.17, 24.662], [3.24, 6.572, 22.654], [4.992, 1.362, 24.614], [1.489, 5.081, 20.216], [8.49, 6.61, 24.606], [5.038, 3.903, 19.471], [6.787, 6.616, 20.493], [10.24, 3.847, 22.847], [4.989, 7.982, 23.137], [1.49, 2.733, 23.135], [10.24, 5.318, 24.235], [5.101, 7.741, 17.326], [6.794, 1.327, 20.513], [0.319, 0.003, 19.201], [4.988, 2.732, 23.139], [6.737, 1.324, 22.654], [10.491, 4.674, 15.366], [8.338, 4.06, 18.779], [3.578, 5.096, 18.645], [6.434, 1.387, 14.571], [5.812, 8.616, 15.166], [0.891, 9.99, 16.702], [1.533, 7.554, 21.119], [0.479, 2.603, 14.358], [8.289, 8.123, 12.883], [10.423, 5.076, 18.23], [8.064, 5.076, 16.751], [2.815, 9.919, 15.443], [3.286, 9.953, 11.925], [10.064, 2.523, 18.869], [1.34, 2.498, 16.839], [6.816, 3.544, 15.01], [5.308, 5.408, 16.125], [7.435, 9.987, 14.997], [10.38, 7.848, 19.131], [3.579, 6.517, 16.81], [9.364, 9.502, 15.469], [8.741, 10.359, 17.535], [10.094, 6.18, 16.482]]}, "structure_after_r2SCAN": {"cell_angstrom": [10.5, 10.5, 30.0], "elements": "O Si O Si O O O Si O O Si Si O O Si Si O Si O Si O O O O O O Si O O Si Si O Si O O O O O O O O O Si O Si Si Si Si O O O O O O O O Si Si O O O O Si Si O O Si O O O O Si O O Hf O Hf O O O O O O O Hf Hf O Hf O O O O O O O O O O O Hf O Hf O O O Hf Hf O Hf O Hf O O O O Hf O O O O O Hf Hf Hf O Hf O Hf O O O O O Hf Hf O Hf Hf Hf O Hf O Hf O O Ho O Ho Ho O O Ho O O O Ho O O O O O O O U Ho O U", "tags": "10011010111001110001011000111001110010000001100101111000100010110011111012112111111111122212211122222221211122212221212122211111222121122221112211111111111111111111111", "positions_angstrom": [[6.19, 1.45, 12.5], [8.084, 5.656, 6.758], [2.458, 1.23, 7.955], [2.134, 0.496, 12.147], [3.989, 6.025, 10.066], [4.621, 7.228, 5.663], [2.493, 3.034, 10.0], [8.967, 0.831, 7.343], [3.688, 7.306, 12.356], [5.206, 8.357, 10.538], [3.111, 3.352, 11.452], [7.81, 8.662, 6.96], [7.625, 8.585, 8.593], [8.965, 5.426, 12.841], [3.004, 6.268, 11.345], [6.403, 9.066, 9.674], [8.011, 5.58, 8.387], [2.859, 3.557, 5.925], [8.404, 7.239, 6.431], [7.106, 4.99, 15.621], [5.014, 1.647, 7.401], [9.986, 1.344, 15.402], [9.811, 2.983, 12.641], [6.356, 9.006, 6.328], [0.539, 3.223, 8.123], [4.599, 8.04, 8.127], [6.116, 2.615, 11.43], [9.347, 4.568, 10.456], [8.374, 7.059, 10.581], [5.016, 5.669, 6.077], [3.93, 6.607, 8.553], [7.346, 9.544, 10.892], [1.216, 7.386, 9.346], [2.603, 4.813, 11.981], [9.648, 1.973, 6.394], [4.716, 5.544, 7.655], [1.145, 0.562, 10.828], [10.43, 6.488, 9.111], [6.643, 5.344, 5.993], [5.637, 10.237, 8.916], [2.336, 6.854, 8.311], [2.965, 3.714, 7.537], [6.07, 1.26, 8.548], [7.316, 3.668, 11.712], [4.47, 8.701, 11.964], [10.417, 3.417, 6.604], [4.815, 8.59, 6.597], [8.68, 6.732, 13.668], [9.85, 0.458, 8.637], [9.812, 9.366, 11.014], [9.985, 7.275, 14.505], [2.506, 2.143, 12.407], [1.669, 7.036, 10.859], [3.967, 4.629, 5.33], [7.546, 1.38, 7.901], [0.984, 8.976, 9.202], [8.491, 8.505, 11.312], [3.644, 0.997, 6.812], [3.87, 9.921, 6.382], [9.304, 4.615, 6.374], [4.694, 3.412, 11.566], [1.226, 3.705, 5.622], [9.019, 5.909, 9.625], [8.87, 4.067, 11.933], [8.76, 9.914, 6.555], [3.258, 1.998, 5.566], [0.148, 10.176, 9.867], [5.496, 8.972, 13.114], [6.09, 2.159, 9.867], [7.407, 6.414, 14.675], [1.554, 0.244, 13.651], [2.073, 2.758, 8.489], [9.412, 7.733, 16.956], [3.623, 9.036, 22.738], [9.022, 8.957, 18.928], [3.252, 9.884, 19.87], [1.871, 7.922, 23.023], [2.511, 5.076, 16.507], [3.447, 7.508, 18.832], [3.701, 9.592, 17.418], [3.906, 7.81, 15.162], [8.901, 7.795, 20.886], [7.024, 2.618, 18.868], [5.378, 2.438, 20.917], [3.686, 1.226, 20.39], [3.512, 6.264, 20.462], [5.68, 0.177, 19.712], [10.622, 0.009, 24.126], [8.87, 4.107, 24.552], [5.369, 4.106, 24.56], [1.775, 7.472, 16.804], [8.873, 1.301, 24.501], [1.873, 9.361, 24.55], [5.276, 7.734, 20.752], [5.095, 0.177, 15.262], [8.971, 5.397, 20.306], [10.621, 9.036, 22.737], [8.87, 9.358, 24.552], [5.371, 6.549, 24.502], [3.623, 5.256, 24.128], [10.618, 1.259, 22.541], [3.623, 0.006, 24.129], [1.868, 6.55, 24.495], [8.853, 2.546, 20.911], [1.867, 1.302, 24.498], [10.507, 1.398, 20.43], [10.743, 6.41, 20.406], [6.825, 5.276, 18.884], [7.121, 0.007, 24.128], [3.624, 3.787, 22.737], [8.87, 2.671, 23.026], [7.16, 8.226, 19.046], [7.117, 3.788, 22.739], [3.623, 1.26, 22.546], [5.372, 9.357, 24.555], [2.114, 3.913, 18.17], [7.116, 6.51, 22.546], [3.638, 2.618, 18.908], [7.119, 9.038, 22.736], [1.878, 2.092, 20.898], [10.621, 6.509, 22.542], [8.87, 7.922, 23.026], [7.12, 5.256, 24.13], [1.979, 9.055, 18.372], [5.237, 5.139, 20.839], [10.784, 1.192, 17.248], [8.797, 0.085, 20.162], [5.064, 8.909, 18.97], [1.874, 4.108, 24.552], [3.622, 6.51, 22.544], [5.375, 1.3, 24.504], [1.846, 5.069, 20.107], [8.872, 6.548, 24.496], [5.405, 3.884, 19.33], [7.153, 6.58, 20.381], [10.622, 3.785, 22.737], [5.371, 7.92, 23.027], [1.873, 2.671, 23.025], [10.622, 5.256, 24.125], [5.48, 7.761, 17.189], [7.187, 1.321, 20.395], [0.793, 0.114, 19.077], [5.37, 2.669, 23.029], [7.12, 1.262, 22.544], [10.773, 4.678, 15.157], [8.709, 4.081, 18.668], [3.918, 5.092, 18.534], [6.704, 1.396, 14.518], [6.121, 8.655, 15.051], [1.257, 10.034, 16.574], [1.927, 7.524, 21.004], [0.672, 2.607, 14.205], [8.332, 8.1, 12.873], [10.762, 5.148, 18.125], [8.423, 5.069, 16.639], [3.139, 9.902, 15.334], [3.361, 9.959, 11.842], [10.476, 2.595, 18.762], [1.684, 2.541, 16.698], [7.083, 3.54, 14.958], [5.595, 5.319, 16.176], [7.748, 10.016, 14.903], [10.782, 7.923, 19.066], [3.904, 6.552, 16.758], [9.683, 9.543, 15.418], [9.15, 10.316, 17.446], [10.507, 6.175, 16.328]]}, "notes_on_the_results": {"known_limit": "Where our DFT code holds a lanthanide's 4f shell in the core, it uses pslibrary's PAW files with an added f projector. That projector was set by agreement with VASP, so a repeat in VASP isn't wholly independent. "}, "run_times": ["melt and quench of 2 cells with the learned potential PET-MAD, 64 runs (167 atoms): 2,405 to 5,706 s each on 4 vCPUs (AMD EPYC, Intel Xeon).", "r²SCAN relaxation in our DFT code, 128 runs (167 atoms): 357 to 2,439 s each on 16 vCPUs (AMD EPYC, Intel Xeon).", "HSE06 single point in our DFT code, 4 runs (167 atoms): 671 to 1,507 s each on 16 vCPUs (AMD EPYC, Intel Xeon)."]}